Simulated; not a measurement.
{"material": "amorphous SiO₂/largely crystalline HfO₂ with an oxide layer of 75% Na and 25% Ta", "family": "dipole layers between amorphous silica and largely crystalline hafnia", "design": {"dopant": "Na", "codopant": "Ta", "share": 25}, "added_cations_1e14_per_cm2": {"Na": 5.44, "Ta": 1.81}, "method": "Learned potentials made this structure. NEP89 quenched the two films, and PET-MAD relaxed them, and then, with every mass set to 25 u, melted the middle of the stack at 5000 K, held it at 3200 K for 4.5 ps, cooled it to 1400 K in 9 ps and then to 100 K, and relaxed it. r²SCAN at 500 eV (PAW, Γ point, dipole correction) then relaxed it for up to 12 steps, towards 0.12 eV/Å. Atoms tagged 0 stayed where the potentials put them, and those tagged 2 moved as one body. The undoped stacks' and crystalline oxides' values were calculated beforehand in the DFT code, with the same PAW files. A threshold shift is the vacuum step of a blank, which is the same stack with a layer of HfO₂, less this stack's.", "check_against_measurements": "This method missed its check: for six elements, differences between mean shifts were 0.32 V off, where 0.25 was allowed and predicting no change gives 0.44. That supports a large change's direction, and not its size. The other quantities are unchecked. No measured shift was compared for Na.", "limits": "There is no silicon channel, gate metal or fixed charge, and the layer was put at the interface by hand. The potentials have no explicit long-range electrostatics. PET-MAD's energies favour large dipoles more than r²SCAN's do, so it probably exaggerates differences between layers. The slab's free faces can set its gap. The melt's height is fixed by an assumed volume for each oxide, which the added thickness mostly repeats.", "note": "This is one small glass. Its step scatters from glass to glass by 0.6 to 1.2 V, depending on the layer, so only the mean of many is a prediction. A state's shares are as the DFT code divides it among the atoms, and another division would give other shares.", "zero_of_the_shifts": "The blank only adds HfO₂ to HfO₂, which should shift nothing, yet its vacuum step lies 0.26 ± 0.05 V from that of the stack with no layer, for an unknown cause. So the zero of these shifts is unsure by about that much, and those from the blank were mostly more negative than the measured ones.", "threshold_shift_of_all_cells_V": {"mean": -1.334, "standard_error": 0.088, "cells": 127, "mean_from_the_stack_with_no_layer": -1.066}, "r2SCAN": {"vacuum_step_hafnia_less_silica_eV": 0.712, "slab_gap_eV": 3.532, "highest_filled_state_shares": {"O": 0.96, "Si": 0.0, "Hf": 0.04, "Ta": 0.0, "Na": 0.0}, "lowest_empty_state_shares": {"O": 0.67, "Si": 0.25, "Hf": 0.0, "Ta": 0.0, "Na": 0.08}, "threshold_shift_V": -2.567, "largest_force_left_eV_per_angstrom": 0.119, "dopants": {"Na": {"effective_coordination_number": 3.75, "oxygen_bond_angstrom": 2.352, "share_of_its_oxygens_on_Si": 0.5, "share_of_its_oxygens_on_Hf": 0.45}, "Ta": {"effective_coordination_number": 4.34, "oxygen_bond_angstrom": 1.878, "share_of_its_oxygens_on_Si": 0.44, "share_of_its_oxygens_on_Hf": 0.44}}, "Si_O_Si_bridges": 44, "oxygens_on_one_Si": 9, "O_O_bonds": 0}, "structure_from_the_learned_potentials": {"cell_angstrom": [10.5, 10.5, 28.0], "elements": "O O O O O O O O O O Si O O Si O Si O Si Si Si O O Si O Si Si O O O O O O O O O Si Si Si Si O O O O Si Si Si Si O O O O O O Si O Si Si Si O Si Si O O O Si O O O O O O O Hf O O Hf O O O Hf Hf O Hf O Hf Hf Hf Hf O Hf O O Hf O O O Hf Hf Hf O O O O O O O O O O O O Hf Hf O Hf Hf O O O Hf O O Hf O O O O O Hf O O O O O O Hf O O Hf O O O O Hf Ta Na O Na O Ta O Na Na O O Na Na O O O", "tags": "0000001010011001100101110011100000010111111100110101001010111010101111111112112222111122112121221122222111122212112212111111212121221221221122221111111111111111", "positions_angstrom": [[5.554, 1.892, 5.979], [6.562, 4.452, 5.471], [10.26, 9.547, 7.417], [0.335, 1.472, 8.536], [4.855, 10.169, 7.344], [3.696, 0.195, 5.003], [7.619, 4.945, 12.128], [0.95, 10.071, 5.09], [0.946, 7.922, 13.294], [6.982, 8.707, 7.445], [5.445, 3.518, 6.274], [3.452, 7.39, 13.486], [3.438, 9.278, 9.814], [2.313, 3.588, 5.907], [0.058, 5.784, 7.682], [3.388, 7.697, 9.343], [1.98, 5.562, 12.588], [0.138, 5.9, 6.068], [1.889, 1.726, 8.139], [4.368, 7.133, 12.158], [4.656, 7.613, 8.249], [0.619, 5.486, 10.204], [1.954, 6.729, 13.729], [5.714, 3.299, 11.374], [2.177, 0.62, 5.463], [10.296, 10.442, 8.745], [6.551, 2.15, 13.598], [9.95, 1.402, 12.059], [7.714, 1.542, 11.282], [8.821, 9.131, 5.386], [3.919, 3.954, 5.816], [5.776, 3.847, 7.864], [0.394, 7.495, 5.718], [2.238, 0.575, 7.072], [6.264, 9.827, 5.203], [5.997, 9.714, 11.301], [7.304, 8.705, 5.831], [2.423, 10.462, 10.202], [0.474, 6.679, 9.03], [8.509, 5.844, 14.519], [8.984, 0.112, 9.674], [6.244, 5.548, 9.936], [3.61, 6.912, 10.733], [0.884, 4.848, 11.66], [7.601, 5.665, 5.914], [6.919, 4.729, 8.668], [8.828, 0.231, 11.377], [5.296, 8.452, 12.013], [7.612, 5.646, 7.536], [9.914, 7.733, 9.383], [9.173, 5.46, 5.467], [5.345, 0.655, 11.685], [2.057, 3.175, 7.455], [10.387, 9.056, 5.874], [1.012, 9.919, 9.69], [5.102, 0.3, 5.86], [6.183, 4.858, 11.435], [5.566, 8.991, 8.209], [2.02, 7.193, 8.692], [9.895, 8.35, 12.985], [6.346, 1.938, 12.034], [7.103, 7.134, 5.377], [5.2, 5.764, 12.354], [1.957, 2.213, 5.041], [8.796, 5.629, 12.976], [1.336, 4.87, 5.557], [6.042, 9.509, 9.668], [7.55, 9.642, 11.721], [1.441, 3.347, 11.318], [9.132, 7.071, 12.29], [2.789, 1.38, 9.436], [7.976, 3.701, 9.216], [4.764, 1.016, 17.602], [1.167, 9.861, 18.942], [0.658, 10.459, 16.104], [1.392, 7.041, 21.464], [3.032, 4.974, 17.248], [10.031, 5.101, 16.957], [8.392, 5.675, 22.94], [10.143, 4.376, 22.569], [4.895, 1.792, 21.467], [4.895, 5.672, 22.937], [9.884, 3.698, 18.579], [7.968, 3.466, 15.6], [1.413, 1.017, 17.717], [7.744, 5.362, 16.323], [6.641, 9.624, 22.566], [6.645, 4.379, 22.567], [8.407, 2.443, 19.441], [6.809, 8.405, 18.762], [6.641, 8.152, 21.175], [9.208, 8.678, 14.392], [1.392, 1.79, 21.469], [1.195, 4.643, 18.849], [1.391, 8.481, 22.99], [8.39, 0.423, 22.944], [4.749, 6.096, 17.53], [10.127, 8.533, 18.983], [10.14, 9.626, 22.567], [3.143, 2.902, 21.183], [10.143, 2.902, 21.181], [8.389, 8.482, 22.987], [4.896, 3.232, 22.994], [10.093, 4.668, 12.643], [3.036, 2.312, 17.349], [4.933, 4.646, 18.904], [4.808, 2.138, 19.364], [4.889, 0.423, 22.939], [10.143, 8.152, 21.177], [3.142, 8.153, 21.177], [6.675, 7.139, 17.258], [8.392, 7.04, 21.462], [2.997, 3.646, 18.921], [3.152, 7.532, 17.261], [4.892, 7.04, 21.463], [3.144, 4.376, 22.569], [1.419, 7.32, 19.25], [1.393, 5.671, 22.938], [7.934, 4.635, 18.242], [6.626, 3.36, 19.059], [1.684, 6.202, 15.201], [10.48, 7.877, 17.111], [1.26, 6.131, 17.277], [5.76, 5.06, 16.149], [8.393, 3.233, 22.994], [8.478, 7.388, 19.436], [10.14, 5.623, 20.982], [5.637, 9.914, 18.327], [8.393, 1.789, 21.469], [1.528, 2.145, 19.413], [1.392, 3.23, 22.997], [3.135, 0.374, 20.983], [8.577, 9.495, 17.999], [3.142, 5.625, 20.983], [10.138, 0.374, 20.984], [3.022, 8.699, 18.861], [4.892, 8.48, 22.99], [6.64, 0.374, 20.983], [9.46, 9.559, 16.112], [4.861, 7.492, 19.272], [1.389, 0.422, 22.941], [6.644, 5.624, 20.98], [6.645, 2.903, 21.18], [3.141, 9.627, 22.568], [6.935, 1.893, 15.476], [8.02, 7.674, 10.292], [2.354, 0.388, 11.775], [3.358, 3.545, 15.398], [9.916, 9.57, 11.956], [1.213, 1.803, 12.382], [5.154, 1.126, 15.637], [2.635, 9.174, 15.511], [10.087, 3.748, 8.882], [3.149, 10.235, 17.52], [6.484, 2.248, 17.403], [7.162, 1.677, 9.055], [10.248, 3.365, 15.239], [8.15, 0.537, 15.566], [1.527, 2.327, 14.059], [10.411, 2.332, 17.306]]}, "structure_after_r2SCAN": {"cell_angstrom": [10.5, 10.5, 28.0], "elements": "O O O O O O O O O O Si O O Si O Si O Si Si Si O O Si O Si Si O O O O O O O O O Si Si Si Si O O O O Si Si Si Si O O O O O O Si O Si Si Si O Si Si O O O Si O O O O O O O Hf O O Hf O O O Hf Hf O Hf O Hf Hf Hf Hf O Hf O O Hf O O O Hf Hf Hf O O O O O O O O O O O O Hf Hf O Hf Hf O O O Hf O O Hf O O O O O Hf O O O O O O Hf O O Hf O O O O Hf Ta Na O Na O Ta O Na Na O O Na Na O O O", "tags": "0000001010011001100101110011100000010111111100110101001010111010101111111112112222111122112121221122222111122212112212111111212121221221221122221111111111111111", "positions_angstrom": [[5.554, 1.892, 5.979], [6.562, 4.452, 5.471], [10.26, 9.547, 7.417], [0.335, 1.472, 8.536], [4.855, 10.169, 7.344], [3.696, 0.195, 5.003], [7.564, 4.753, 12.107], [0.95, 10.071, 5.09], [0.846, 7.601, 12.839], [6.982, 8.707, 7.445], [5.445, 3.518, 6.274], [3.346, 7.32, 13.38], [3.437, 9.271, 9.808], [2.313, 3.588, 5.907], [0.058, 5.784, 7.682], [3.38, 7.695, 9.322], [2.052, 5.292, 12.533], [0.138, 5.9, 6.068], [1.889, 1.726, 8.139], [4.336, 7.1, 12.111], [4.656, 7.613, 8.249], [0.685, 5.463, 10.169], [1.878, 6.571, 13.549], [5.603, 3.283, 11.251], [2.177, 0.62, 5.463], [10.296, 10.442, 8.745], [6.525, 2.147, 13.446], [9.732, 1.286, 12.223], [7.615, 1.51, 11.109], [8.821, 9.131, 5.386], [3.919, 3.954, 5.816], [5.776, 3.847, 7.864], [0.394, 7.495, 5.718], [2.238, 0.575, 7.072], [6.264, 9.827, 5.203], [5.934, 9.703, 11.301], [7.304, 8.705, 5.831], [2.425, 10.462, 10.2], [0.5, 6.665, 9.026], [8.45, 5.812, 14.419], [8.957, 0.105, 9.627], [6.246, 5.553, 9.918], [3.595, 6.868, 10.682], [0.863, 4.74, 11.6], [7.601, 5.665, 5.914], [6.919, 4.729, 8.668], [8.736, 0.196, 11.342], [5.22, 8.447, 11.999], [7.612, 5.646, 7.536], [9.938, 7.72, 9.369], [9.173, 5.46, 5.467], [5.253, 0.645, 11.595], [2.057, 3.175, 7.455], [10.387, 9.056, 5.874], [1.024, 9.92, 9.66], [5.102, 0.3, 5.86], [6.14, 4.814, 11.396], [5.566, 8.991, 8.209], [2.024, 7.202, 8.64], [9.831, 8.212, 12.733], [6.273, 1.929, 11.9], [7.103, 7.134, 5.377], [5.203, 5.758, 12.322], [1.957, 2.213, 5.041], [8.702, 5.583, 12.876], [1.336, 4.87, 5.557], [6.058, 9.458, 9.671], [7.471, 9.66, 11.776], [1.179, 3.183, 11.2], [8.879, 7.016, 12.115], [2.802, 1.373, 9.423], [7.99, 3.703, 9.184], [4.778, 0.843, 17.388], [1.176, 9.7, 18.728], [0.662, 10.316, 15.89], [1.389, 6.784, 21.253], [2.999, 4.826, 17.051], [9.999, 4.971, 16.821], [8.389, 5.418, 22.729], [10.139, 4.119, 22.358], [4.891, 1.535, 21.256], [4.891, 5.415, 22.725], [9.873, 3.524, 18.419], [7.999, 3.34, 15.438], [1.436, 0.865, 17.508], [7.713, 5.225, 16.2], [6.637, 9.368, 22.355], [6.642, 4.122, 22.356], [8.406, 2.242, 19.243], [6.798, 8.224, 18.589], [6.638, 7.895, 20.963], [9.325, 8.548, 14.204], [1.388, 1.533, 21.257], [1.191, 4.466, 18.675], [1.388, 8.224, 22.778], [8.387, 0.166, 22.732], [4.72, 5.916, 17.355], [10.105, 8.414, 18.828], [10.137, 9.369, 22.356], [3.14, 2.645, 20.971], [10.139, 2.645, 20.97], [8.386, 8.225, 22.775], [4.892, 2.975, 22.782], [10.062, 4.715, 12.568], [3.049, 2.155, 17.148], [4.913, 4.443, 18.703], [4.824, 1.916, 19.162], [4.886, 0.166, 22.728], [10.139, 7.895, 20.966], [3.139, 7.896, 20.966], [6.664, 6.95, 17.083], [8.388, 6.783, 21.25], [2.977, 3.473, 18.733], [3.142, 7.38, 17.088], [4.888, 6.784, 21.251], [3.14, 4.119, 22.358], [1.4, 7.15, 19.056], [1.39, 5.414, 22.726], [7.916, 4.452, 18.088], [6.622, 3.162, 18.892], [1.558, 6.202, 15.046], [10.468, 7.76, 16.946], [1.226, 5.996, 17.138], [5.727, 4.855, 15.976], [8.39, 2.976, 22.782], [8.477, 7.21, 19.231], [10.136, 5.366, 20.77], [5.655, 9.722, 18.065], [8.389, 1.532, 21.257], [1.535, 1.95, 19.213], [1.388, 2.973, 22.785], [3.131, 0.117, 20.771], [8.572, 9.35, 17.826], [3.139, 5.368, 20.771], [10.135, 0.117, 20.772], [3.009, 8.535, 18.683], [4.888, 8.223, 22.779], [6.636, 0.117, 20.771], [9.472, 9.414, 15.938], [4.858, 7.301, 19.078], [1.386, 0.165, 22.73], [6.641, 5.367, 20.768], [6.642, 2.646, 20.968], [3.137, 9.37, 22.356], [6.969, 1.771, 15.306], [7.981, 7.773, 10.111], [2.293, 0.35, 11.77], [3.694, 3.347, 15.263], [9.849, 9.472, 11.752], [1.039, 1.683, 12.356], [5.142, 1.085, 15.425], [2.592, 8.917, 15.401], [10.106, 3.727, 8.954], [3.163, 10.074, 17.34], [6.527, 2.059, 17.224], [7.22, 1.678, 8.928], [10.266, 3.338, 15.142], [8.138, 0.369, 15.338], [1.451, 2.292, 13.956], [10.421, 2.191, 17.127]]}, "run_times": ["melt and quench of 2 cells with the learned potential PET-MAD, 64 runs (160 atoms): 1,994 to 6,026 s each on 4 vCPUs (AMD EPYC, Intel Xeon).", "r²SCAN relaxation, 127 runs (160 atoms): 106 to 1,113 s each on 16 vCPUs (AMD EPYC, Intel Xeon).", "HSE06 single point, 4 runs (160 atoms): 590 to 739 s each on 16 vCPUs (AMD EPYC, Intel Xeon)."]}